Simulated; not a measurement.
{"material": "amorphous Ge₃₂Te₆₈", "nominal_atomic_percent": {"Ge": 32.0, "Te": 68.0}, "how_its_cells_were_made": "A learned potential (a NEP) cooled 6 melts of about 100 atoms (starting temperature 1200 K) at 0.7 K/ps, under 0.3 GPa, and another, PET-MAD, annealed them. VASP, in r²SCAN+rVV10 without spin, then relaxed each glass's atoms and volume at 0 K. The melts were cooled under a load, which was chosen to bring six trial glasses near their measured densities. So fast a quench leaves more disorder than a real glass has, and the composition may really crystallise or unmix.", "cell": "Number 1 of 6. One cell's values scatter about the glass's.", "atoms_in_the_cell": {"Ge": 32, "Te": 68}, "structure": {"method": "A learned potential's quench, last relaxed in r²SCAN+rVV10 by our DFT code.", "cubic_cell_side_angstrom": 14.901, "positions_angstrom": {"Ge": [[7.83, 11.14, 1.38], [10.78, 13.43, 1.62], [5.42, 11.46, 13.36], [9.0, 3.46, 0.47], [2.26, 6.92, 13.35], [7.63, 14.8, 14.59], [2.01, 14.5, 4.87], [14.04, 13.62, 6.06], [11.62, 10.84, 9.92], [8.37, 7.83, 3.15], [0.48, 9.58, 13.51], [12.11, 3.34, 6.7], [0.85, 5.62, 2.23], [13.86, 14.44, 2.14], [2.69, 4.79, 4.51], [7.66, 3.4, 12.12], [12.48, 6.86, 5.89], [6.7, 14.87, 7.86], [2.68, 8.87, 2.02], [2.85, 9.15, 5.4], [9.09, 3.1, 8.62], [9.68, 7.21, 9.8], [5.17, 3.04, 0.38], [3.52, 13.35, 6.59], [11.13, 6.09, 2.27], [7.08, 7.16, 9.09], [5.93, 1.99, 10.85], [4.9, 2.06, 4.73], [3.72, 9.04, 10.88], [10.28, 0.34, 6.65], [14.72, 8.91, 10.93], [7.8, 10.25, 10.69]], "Te": [[11.66, 9.93, 12.4], [0.93, 1.41, 11.31], [6.1, 3.81, 8.44], [1.19, 1.72, 14.69], [8.92, 14.09, 3.36], [7.02, 8.67, 1.05], [13.58, 10.0, 8.28], [13.65, 11.7, 13.34], [11.99, 0.64, 0.68], [5.16, 4.32, 3.47], [13.66, 2.91, 12.19], [5.72, 9.51, 9.09], [8.23, 0.74, 9.88], [14.6, 6.61, 7.39], [5.34, 0.94, 13.39], [0.78, 8.52, 3.8], [8.55, 8.21, 12.1], [3.55, 13.26, 12.6], [9.77, 11.88, 14.69], [7.36, 12.47, 7.15], [14.28, 5.89, 14.71], [13.1, 5.38, 3.79], [14.71, 3.91, 6.6], [14.47, 0.9, 4.53], [11.6, 13.42, 10.41], [9.46, 10.16, 8.63], [4.22, 14.79, 8.68], [7.37, 12.56, 11.67], [0.28, 14.66, 8.16], [10.77, 8.7, 2.59], [5.63, 13.07, 5.04], [9.66, 4.6, 10.84], [12.81, 7.01, 11.37], [3.48, 6.77, 6.62], [13.93, 8.48, 0.67], [0.69, 12.16, 4.44], [5.5, 5.62, 10.53], [13.76, 4.74, 10.06], [4.64, 9.59, 3.56], [14.34, 13.17, 10.47], [11.57, 4.67, 0.1], [6.36, 6.24, 6.59], [2.42, 10.65, 0.19], [1.12, 14.01, 0.75], [12.83, 12.16, 2.73], [2.92, 2.7, 6.27], [7.39, 1.72, 1.79], [1.87, 7.28, 10.24], [5.79, 12.7, 0.88], [6.99, 4.89, 14.21], [8.79, 11.34, 3.83], [3.32, 6.5, 1.1], [9.48, 1.78, 13.23], [1.24, 2.96, 2.33], [10.53, 5.44, 6.98], [2.26, 11.21, 11.1], [2.65, 10.92, 7.38], [2.78, 3.43, 10.8], [11.59, 12.93, 6.39], [7.24, 1.59, 5.87], [3.88, 0.23, 3.08], [3.0, 4.3, 13.39], [11.35, 1.87, 4.65], [12.05, 9.42, 5.86], [11.67, 1.71, 8.64], [4.72, 7.95, 12.98], [7.63, 8.69, 5.5], [8.8, 5.23, 3.1]]}}, "density": {"method": "The volume that VASP's r²SCAN+rVV10 gave after the learned potential's quench.", "known_error": "It was about 4% under the measured density in 32 chalcogenide glasses and films.", "g_per_cm3": 5.52}, "thermal_conductivity": {"method": "Calculated by the harmonic theory of Allen and Feldman, in r²SCAN+rVV10 without spin, by our plane-wave PAW DFT code. That relaxed the cell's atoms again at its volume, to 0.003 eV/Å, and found its force constants by perturbation theory, at 300 eV and Γ. They were interpolated to 4×4×4 wavevectors. The long-ranged forces of the Born charges are left out in this cell, where the filled and empty levels at that k-point, which may be a defect's, lie within 0.5 eV, and the levels there are smeared by 0.05 eV. A mode's diffusivity sums its couplings to the others by the heat flux, and we gave that sum's delta function a Gaussian's standard deviation of 0.28 meV, which is four spacings of the lower half of the modes. The modes have Bose–Einstein statistics, and the structure is frozen at every temperature. Anharmonicity, the long free paths of sound waves, any electrons' heat and a film's interfaces are left out.", "known_error": "It usually reads low, and it failed its check on changes. For about 35 chalcogenide glasses and films at room temperature, it gave a median of about 0.75 of the measured value, and 0.6 to 1.15 for eight in ten. Most bulk selenides read about 0.7, as did Ge₂Sb₂Te₅, the best-measured film, while one laboratory's films and two Te-rich glasses mostly read high. It followed the changes among bulk Ge–Ga–Se glasses, but among like tellurides it did worse than assuming none. Other temperatures are unchecked, and many such glasses soften or crystallise below 600 K.", "at_300_k_w_per_m_k": 0.131, "along_x_y_and_z_at_300_k_w_per_m_k": [0.125, 0.141, 0.127], "by_temperature_w_per_m_k": {"100 K": 0.124, "150 K": 0.128, "200 K": 0.129, "250 K": 0.13, "300 K": 0.131, "400 K": 0.131, "500 K": 0.131, "600 K": 0.131}}, "run_times": ["r²SCAN+rVV10 relaxation, perturbation theory and Allen–Feldman sums in our DFT code (100 atoms): 3,016 s on 16 vCPUs (AMD EPYC)."]}